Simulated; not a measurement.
{"formula": "Hf2N2Te", "space_group": "Immm", "property": "refractive index and optical absorption", "method": {"name": "r²SCAN by independent particles, moved to HSE06's gap, without excitons, local fields, phonons or spin–orbit coupling", "program": "dft", "known_error": "In our tests on 54 crystals with direct gaps over 1.2 eV, it missed the refractive index measured below the gap by 3% on average, while Abbe numbers were about a quarter too high, and absorption near the edge was often only half the measured."}, "notes": ["If p, d or f levels of Te form a band edge, spin–orbit coupling mixes them, which can brighten a weak or forbidden transition, though not one that parity forbids, and can shrink the spread between polarisations.", "The onsets share the error of HSE06's gap. In our tests on 150 semiconductors to which it gave 1 to 4 eV, HSE06 missed the measured gap by 0.3 eV on average, and was up to about 1 eV too narrow in ionic ones."], "caution": "Some of these results are doubtful; see the notes after them.", "structure": {"cell": {"a": 3.692, "b": 4.112, "c": 12.599}, "sites": [["Hf", "4i", 0, 0, 0.1839], ["N", "4j", 0.5, 0, 0.27], ["Te", "2b", 0, 0.5, 0.5]], "relaxed_in": "r²SCAN", "starting_structure": "a calculated one from the Alexandria database"}, "values": {"refractive_index_at_long_wavelengths": 2.86, "electronic_permittivity": 8.16, "refractive_index_at_589_nm": 3.12, "refractive_index_at_589_nm_by_polarisation": {"along a": 3.56, "along b": 2.73, "along c": 3.01}, "birefringence_at_long_wavelengths": 0.561, "birefringence_at_589_nm": 0.83, "abbe_number": null, "onset_of_direct_absorption_at_1_per_μm_eV": 2.39, "onset_above_band_gap_eV": 0.85, "onset_of_direct_absorption_at_10_per_μm_eV": 3.25, "direct_absorption_at_589_nm_per_μm": 0.72, "efficiency_of_an_ideal_solar_cell_0.5_μm_thick_by_direct_absorption_percent": 14.9}, "ground_state": {"method": "r²SCAN", "program": "dft", "energy_above_hull_meV_per_atom": 0, "magnetic_order": "none"}, "notes_on_the_results": {"notes": ["Every transition is moved up by 0.44 eV, which makes the least direct gap 1.65 eV, as in HSE06. The band gap in HSE06 is 1.54 eV, and without phonons nothing is absorbed between the two.", "The transition across r²SCAN's least direct gap, at Γ, is weak: its Kane energy 2|p|²/m is 0.60 eV, as a mean over polarisations (0.00 along a, 1.8 along b and 0.00 along c). The first transition at that point whose mean Kane energy is 1 eV or more lies 1.63 eV higher.", "Direct absorption that is under 1 per μm, but can still matter in a thick piece, begins at the least direct gap of 1.65 eV.", "Some polarisation reaches 1 per μm at 1.69 eV, and at 2.80 eV all of them do, a spread of 1.11 eV. By axis, it is first reached at 2.37 eV along a, 1.69 eV along b and 2.80 eV along c. In between, the strongest absorption falls back to 1.5 per μm, at 2.79 eV.", "Up to 9 eV, the mean ε₂, smoothed by 0.1 eV, has peaks of 18 at 4.4 eV and 7.3 at 6.7 eV.", "Light of 589 nm lies above the direct gap, so the index there is the real part of a complex one, which we haven't tested and which can change fast with the wavelength. The mean index rises by 0.2246 from 656 to 486 nm, for an Abbe number of 9.4, which doesn't count, since the crystal absorbs at or near those wavelengths.", "Sunlight (AM1.5G) offers 27.7 mA/cm² above the band gap of 1.54 eV, of which a film 500 nm thick on a mirror, with no reflection at its front, absorbs 13.2 by direct transitions. With only the radiative loss of a perfect absorber with that gap, a film's efficiency would be 14.9%.", "The remaining notes are on the crystal's structure and ground state.", "Without spin–orbit coupling, a narrow gap in r²SCAN of a compound of Sb, Te, Hg or Tl can be too wide as well as too narrow."]}, "run_times": {"this_property": ["HSE06 single point with band energies (5 atoms, 243 k-points, bands at 7 k-points): 26 s on 16 vCPUs (AMD EPYC).", "r²SCAN single point with independent-particle optics (5 atoms, 200 k-points, 100-point k-mesh for the optics, 69 bands, k·p interpolation between the k-points): 37 s on 4 vCPUs (AMD EPYC).", "r²SCAN single point with independent-particle optics (5 atoms, 200 k-points, 1 k-point for the optics, 18 empty bands): 11 s on 4 vCPUs (AMD EPYC).", "Together these used 10 vCPU-minutes."]}}